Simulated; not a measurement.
{"formula": "SiI4", "space_group": "Pa-3", "property": "relaxed structure and ground state", "method": {"name": "r²SCAN-L", "program": "VASP 6.6.1", "in_general": "The crystal is relaxed with density functional theory in VASP, a plane-wave PAW code, using r²SCAN-L, a meta-GGA functional that takes the density's Laplacian in place of the orbitals' kinetic energy, with spin. DFT starts from a learned potential's guess (PET-MAD or PET-OMat) where that lies near the starting structure, and from the starting structure too where the guess goes far. A few collinear magnetic orders are tried wherever a moment survives, and the relaxation keeps the starting symmetry unless such an order lowers it. All this is at 0 K, for perfectly ordered crystals, without zero-point energy, spin–orbit coupling, a Hubbard U or long-range dispersion forces. VASP gives the energies, forces and stresses, and our own optimiser moves the atoms and the cell, with the stress corrected for the finite cutoff. With moments it converges badly in VASP at these settings. In our tests on 16 small magnets a tenth of its runs failed, and only four crystals had a result after four or more hours on 16 CPUs. Four elements that it doesn't take here converged in it to energies that seem too low by over 0.1 eV per atom, and a compound could do the same.", "caveats": ["Spin–orbit coupling, which is left out, may narrow this gap. In our tests on 207 iodides, pooled over methods from PBE and r²SCAN to hybrids and G₀W₀, it took 0.2 eV off the gap in the median, and up to 0.5.", "In our tests this functional took one or more elements, which it isn't run on, to energies that seem too low by over 0.1 eV per atom. A compound could do the same."]}, "values": {"volume_Å3_per_atom": 45.79, "density_g_per_cm3": 3.89, "formation_energy_eV_per_atom": -0.396, "band_gap_eV": 2.97, "least_direct_gap_eV": 2.97, "magnetic_order": "none"}, "structure": {"cell": {"a": 12.235}, "sites": [["Si", "8c", 0.1312, 0.1312, 0.1312], ["I", "8c", 0.2462, 0.2462, 0.2462], ["I", "24d", 0.0093, 0.2467, 0.0228]], "relaxed_in": "r²SCAN-L", "starting_structure": "a measured one from the Crystallography Open Database", "before_relaxation": {"space_group": "Pa-3", "cell": {"a": 11.98}, "sites": [["Si", "8c", 0.1307, 0.1307, 0.1307], ["I", "8c", 0.2471, 0.2471, 0.2471], ["I", "24d", 0.0081, 0.248, 0.02]]}}, "measured": ["Measured at an unlisted temperature: a = 11.980 Å (Monatshefte für Chemie 131, 813, 2000; COD 1525681). The relaxed volume is 6.5% larger. In the measured cell, the relaxed fractional coordinates put every atom within 0.04 Å of its measured place."], "notes_on_the_results": {"notes": ["Relaxed SiI₄: space group Pa-3, 40 atoms in the primitive cell, 45.79 Å³ per atom, 3.89 g/cm³", "Neighbours: Si has 4 I (1 at 2.44 and 3 at 2.45 Å) [SiI₄ tetrahedron]. I1 has 1 Si at 2.44 Å. I2 has 1 Si at 2.45 Å.", "The strongest bonds, judged by their lengths, form separate SiI₄ groups, and the shortest contact between those is I–I at 4.29 Å.", "Formation energy: −0.396 eV per atom, from Si (space group Fd-3m) and solid I₂ (space group Cmce).", "Magnetism: no moments survive from a start with parallel spins.", "Band gap (r²SCAN-L): 2.97 eV, direct, at Γ. Spin–orbit coupling, which is left out, may narrow this gap. In our tests on 207 iodides, pooled over methods from PBE and r²SCAN to hybrids and G₀W₀, it took 0.2 eV off the gap in the median, and up to 0.5."]}, "run_times": {"this_calculation": ["VASP, r²SCAN-L single point (40 atoms, 4 k-points, spin-polarised, light settings): 9.3 min on 16 vCPUs (AMD EPYC).", "The learned potential PET-OMat, finite-difference Hessian to precondition DFT's relaxation, 2 runs (40 atoms): 11 s each on 4 vCPUs (AMD EPYC).", "VASP, r²SCAN-L relaxation (40 atoms, 4 k-points, 4 steps): 16 min on 16 vCPUs (AMD EPYC).", "VASP, r²SCAN-L relaxation (40 atoms, 3×3×3 k-mesh, 3 steps): 11 min on 32 vCPUs (AMD EPYC).", "VASP, r²SCAN-L single point with band energies (40 atoms, 2×2×2 k-mesh, bands at 8 k-points): 12 min on 16 vCPUs (Intel Xeon).", "Together these used 16 vCPU-hours."]}}